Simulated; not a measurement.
{"formula": "Nb3Pt2N", "space_group": "P4_132", "property": "plasma frequency and Fermi velocity", "method": {"name": "r²SCAN", "program": "The DFT code and BoltzTraP2 26.3.1", "known_error": "In our tests on 28 metals, its plasma frequencies missed the measured ones by 13% in the median and were mostly too high, most of all in the magnets Fe and FeSn, at 1.7 and 2.6 times the measured."}, "notes": ["BoltzTraP2 interpolated the bands from 408 irreducible k-points. The sums over the Fermi surface are at 300 K, without spin–orbit coupling. The plasma frequency is Drude's, unscreened. All electrons are taken to have one mean free path λ, which isn't calculated. Correlations that make electrons heavier are left out."], "values": {"plasma_frequency_eV": 2.26, "rms_fermi_velocity_1e5_m_per_s": 1.98, "resistivity_times_mean_free_path_1e-16_ohm_m2": 20.7}, "structure": {"cell": {"a": 7.028}, "sites": [["Nb", "12d", 0.125, 0.2038, 0.4538], ["Pt", "8c", 0.0602, 0.0602, 0.0602], ["N", "4a", 0.375, 0.375, 0.375]], "relaxed_in": "r²SCAN", "starting_structure": "a calculated one from the Alexandria database"}, "ground_state": {"method": "r²SCAN", "program": "dft", "energy_above_hull_meV_per_atom": 20, "magnetic_order": "none"}, "notes_on_the_results": {"notes": ["On their own k-mesh, these sums have 0.72 states per eV and atom at the Fermi level."]}, "run_times": {"this_property": ["r²SCAN single point with band energies, 9 runs (24 atoms, 128 k-points): from 19 s (bands at 40 k-points) to 3.4 min (bands at 320 k-points) on 16 vCPUs (Intel Xeon), summing to 18 min.", "BoltzTraP2, band interpolation and Boltzmann transport, 5 runs (24 atoms): from 4 s (16 bands, 19 irreducible k-points) to 8 s (16 bands, 408 irreducible k-points) on 4 vCPUs, summing to 25 s.", "Together these used 4.8 vCPU-hours."]}}